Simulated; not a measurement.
{"material": "amorphous La₆₆Hf₂₉Al₅ oxide", "family": "amorphous high-κ oxides", "design": {"base": "La", "second": "Hf", "second_percent": 29, "third": "Al", "third_percent": 5, "fourth": null, "fourth_percent": 0, "nitrogen": 0}, "nominal_atomic_percent": {"Al": 1.89, "Hf": 10.96, "La": 24.95, "O": 62.19}, "method": "One cell of this glass, which learned potentials quenched from the melt and DFT then relaxed. One cell's values scatter about the glass's. Springs kept the hot anions from pairing. So fast a quench leaves more disorder than a real glass has, and the composition may really crystallise or unmix. VASP then calculated the cells in r²SCAN+rVV10 at one k-point, without spin. A cell counts as relaxed if no force is over 0.15 eV/Å. A learned potential proposes how the ions follow a strain or a field, and directions in which it slides are pinned. That can leave one cell's modulus a fifth too high. The moduli are Voigt's averages, an upper bound. Neighbours are counted within 1.32 times the cation's usual distance to its three nearest anions, and their means are over the cations. The mean bond length averages each kind of bond's median. The formation energy is from the elements' crystals and molecules, whose runs had their own cutoff and k-meshes, with no correction. The electrons' responses are plain r²SCAN's. The spectrum is of independent electrons on a finer mesh, with the empty bands raised by HSE06's shift. Tauc's line is fitted where α is 30,000 to 200,000 per cm, and no gap is given where it ends well below the cells' lowest transitions. The index is at 633 nm, from ε∞ in a finite field, with that spectrum's dispersion.", "check_against_measurements": {"summary": "Against measurements on dense films and bulk glasses of oxides and oxynitrides, this method's mean error, and its root-mean-square error in a change, were: density 1% low and 5% (45 cases); Young's modulus 18% low and 21% (29 cases); index 1% high and 3% (34 cases); dielectric constant κ 3% low and 37% (76 cases); Tauc gap 13% low and 23% (31 cases, and 1 with no value). Over amorphous materials of all sorts, they were 1% high and 2% for 50 bond lengths, and 1% high and 13% for 53 coordination numbers. No formation energy or thermal conductivity was compared.", "properties": {"density": {"bar": "met", "least_change_taken_as_resolved": "12%"}, "Young's modulus": {"bar": "missed, with an error in a change of 21% (23% among films), against a bar of 11% and 64% for predicting no change", "least_change_taken_as_resolved": "26%"}, "refractive index": {"bar": "missed, with an error in a change of 4.1% among films, against a bar of 3.5% and 19% for predicting no change", "least_change_taken_as_resolved": "7%"}, "dielectric constant κ": {"bar": "missed, with an error in a change of 37% (45% among films), against a bar of 15% and 90% for predicting no change", "least_change_taken_as_resolved": "57%"}, "Tauc gap": {"bar": "missed, with an error in a change of 23%, against a bar of 9% and 39% for predicting no change", "least_change_taken_as_resolved": "26%"}, "mean bond length": {"bar": "missed, with an error in a change of 2.7% among films, against a bar of 2% and 22% for predicting no change", "least_change_taken_as_resolved": "4%"}, "mean coordination number": {"bar": "missed, with an error in a change of 13% (15% among films), against a bar of 10% and 69% for predicting no change", "least_change_taken_as_resolved": "17%"}}}, "known_limit": "In the comparison with measurements, five of nine films with much La or Zr had a calculated κ of 1.6 to 1.8 times the measured one, though two of LaLuO₃ had a third too little. So a rise in κ that comes from adding either may not be real.", "atoms_in_the_cell": {"Al": 2, "Hf": 11, "La": 24, "O": 61}, "density_g_per_cm3": 6.441, "youngs_modulus_gpa": 64.351, "mean_coordination": 5.919, "mean_bond_length_angstrom": 2.335, "formation_energy_ev_per_atom": -3.66, "static_dielectric_constant": 18.046, "refractive_index": 1.98, "tauc_gap_ev": 5.256, "bulk_modulus_gpa": 71.598, "shear_modulus_gpa": 23.83, "electronic_dielectric_constant": 3.805, "hse06_gap_between_levels_at_gamma_ev": 4.847, "failures": [], "structure_from_the_learned_potential": {"cubic_cell_side_angstrom": 11.827, "positions_angstrom": {"Al": [[9.554, 7.075, 2.81], [3.593, 8.338, 3.389]], "Hf": [[2.517, 9.114, 8.38], [7.047, 2.524, 3.948], [3.267, 5.436, 8.682], [2.15, 3.904, 0.338], [6.335, 5.24, 7.451], [0.577, 9.7, 2.832], [2.063, 0.66, 9.434], [10.102, 11.627, 9.013], [1.112, 3.058, 6.106], [5.947, 7.87, 9.384], [7.446, 7.262, 0.266]], "La": [[4.55, 6.078, 1.357], [6.444, 4.138, 10.776], [0.606, 0.734, 0.823], [4.571, 2.043, 7.423], [0.472, 7.028, 10.977], [3.565, 9.56, 11.674], [9.941, 9.37, 0.497], [3.968, 4.667, 4.785], [7.739, 11.78, 6.116], [6.331, 7.811, 5.042], [9.343, 7.212, 8.658], [8.761, 2.887, 8.071], [9.9, 9.064, 5.264], [0.144, 3.655, 9.236], [0.618, 11.368, 6.516], [0.91, 6.256, 2.825], [9.801, 4.326, 1.246], [2.995, 1.193, 3.589], [6.248, 10.666, 2.475], [8.816, 1.463, 11.526], [4.379, 1.325, 0.2], [0.642, 6.533, 6.776], [6.191, 11.303, 9.477], [9.078, 5.042, 5.18]], "O": [[7.64, 9.019, 1.256], [8.186, 0.575, 8.504], [6.796, 5.568, 1.003], [2.295, 2.239, 1.583], [5.199, 5.805, 9.281], [4.067, 1.22, 9.494], [7.33, 0.597, 3.693], [0.328, 4.937, 0.609], [10.241, 7.012, 6.316], [10.538, 2.178, 0.977], [11.729, 10.305, 4.618], [1.506, 2.396, 10.765], [7.321, 9.275, 9.293], [8.382, 5.162, 7.535], [6.414, 7.3, 7.436], [1.91, 8.691, 10.16], [10.342, 1.756, 9.453], [2.21, 5.21, 10.406], [1.879, 11.185, 2.496], [7.749, 2.5, 5.817], [7.671, 9.726, 5.083], [5.382, 10.962, 11.72], [6.479, 3.402, 8.449], [10.498, 5.62, 3.229], [11.182, 10.835, 1.618], [8.342, 7.067, 4.068], [6.453, 5.291, 5.457], [5.159, 3.046, 3.691], [0.941, 8.912, 7.167], [8.756, 3.706, 10.854], [4.384, 4.546, 7.152], [4.702, 0.448, 2.309], [0.256, 11.49, 9.14], [2.65, 5.016, 2.037], [10.412, 8.209, 10.393], [6.551, 1.841, 11.29], [5.502, 7.7, 11.449], [0.552, 8.198, 1.233], [5.767, 0.143, 7.141], [11.032, 3.56, 6.832], [8.391, 3.675, 3.134], [7.639, 6.662, 10.198], [4.415, 6.78, 3.789], [3.142, 2.601, 5.613], [1.876, 8.279, 3.806], [1.444, 1.901, 7.869], [4.864, 9.437, 3.909], [2.906, 7.136, 7.825], [10.065, 10.913, 7.066], [11.4, 6.001, 8.899], [10.538, 8.473, 3.086], [4.493, 9.263, 9.235], [1.744, 4.532, 7.711], [2.402, 11.643, 11.268], [3.603, 8.182, 1.644], [9.321, 6.834, 1.078], [0.85, 1.414, 5.036], [4.201, 3.917, 0.035], [9.438, 11.149, 10.813], [2.636, 11.095, 7.993], [1.39, 4.861, 4.988]]}}, "structure_relaxed_by_dft": {"cubic_cell_side_angstrom": 11.772, "positions_angstrom": {"Al": [[9.51, 7.02, 2.813], [3.546, 8.277, 3.389]], "Hf": [[2.53, 9.094, 8.332], [7.009, 2.602, 3.943], [3.242, 5.399, 8.633], [2.144, 3.879, 0.342], [6.298, 5.192, 7.378], [0.576, 9.648, 2.833], [2.034, 0.669, 9.389], [10.056, 11.522, 8.988], [1.052, 3.058, 6.064], [5.919, 7.807, 9.335], [7.417, 7.24, 0.273]], "La": [[4.557, 6.01, 1.383], [6.433, 4.147, 10.715], [0.597, 0.714, 0.821], [4.529, 2.012, 7.372], [0.472, 7.032, 10.904], [3.543, 9.518, 11.67], [9.906, 9.325, 0.545], [3.91, 4.631, 4.741], [7.752, 0.017, 6.058], [6.307, 7.761, 5.001], [9.292, 7.193, 8.615], [8.718, 2.876, 8.101], [9.835, 9.036, 5.227], [0.127, 3.662, 9.223], [0.61, 11.327, 6.498], [0.921, 6.235, 2.791], [9.773, 4.311, 1.23], [2.976, 1.153, 3.578], [6.285, 10.626, 2.571], [8.775, 1.441, 11.493], [4.38, 1.315, 0.207], [0.654, 6.538, 6.715], [6.152, 11.207, 9.389], [9.13, 4.966, 5.205]], "O": [[7.608, 8.977, 1.3], [8.154, 0.547, 8.504], [6.804, 5.534, 1.013], [2.289, 2.202, 1.567], [5.168, 5.778, 9.226], [4.039, 1.217, 9.448], [7.336, 0.693, 3.668], [0.33, 4.93, 0.589], [10.188, 6.999, 6.298], [10.521, 2.189, 0.952], [11.667, 10.26, 4.614], [1.496, 2.379, 10.704], [7.332, 9.179, 9.213], [8.334, 5.14, 7.53], [6.362, 7.252, 7.367], [1.931, 8.675, 10.119], [10.348, 1.698, 9.393], [2.195, 5.183, 10.36], [1.912, 11.078, 2.459], [7.741, 2.534, 5.802], [7.603, 9.752, 4.94], [5.37, 10.92, 11.609], [6.415, 3.365, 8.411], [10.483, 5.587, 3.23], [11.094, 10.818, 1.695], [8.308, 7.021, 4.068], [6.42, 5.188, 5.394], [5.093, 3.014, 3.643], [0.947, 8.887, 7.124], [8.765, 3.676, 10.72], [4.334, 4.514, 7.103], [4.692, 0.41, 2.317], [0.272, 11.37, 9.086], [2.644, 4.943, 2.059], [10.347, 8.209, 10.354], [6.548, 1.905, 11.338], [5.471, 7.66, 11.414], [0.54, 8.225, 1.204], [5.759, 0.148, 7.056], [10.911, 3.601, 6.745], [8.383, 3.697, 3.108], [7.594, 6.604, 10.161], [4.398, 6.746, 3.797], [3.075, 2.566, 5.581], [1.843, 8.217, 3.854], [1.374, 1.901, 7.822], [4.805, 9.385, 3.887], [2.898, 7.113, 7.79], [9.989, 10.856, 7.015], [11.337, 5.99, 8.877], [10.506, 8.413, 3.077], [4.496, 9.227, 9.168], [1.707, 4.516, 7.662], [2.377, 11.576, 11.202], [3.487, 8.049, 1.651], [9.303, 6.808, 1.072], [0.771, 1.428, 4.986], [4.182, 3.913, 0.02], [9.417, 11.097, 10.813], [2.647, 11.079, 7.904], [1.366, 4.866, 4.953]]}}, "run_times": ["melt and quench on the learned potential PET-MAD-S 1.6 (with VASP's single points, to correct its pressure), 6 runs (98 to 103 atoms): 11,442 to 23,332 s each on 4 vCPUs (AMD EPYC).", "r²SCAN+rVV10 relaxation in VASP, 6 runs (98 to 103 atoms): 944 to 6,730 s each on 16 vCPUs (AMD EPYC, Intel Xeon).", "r²SCAN response to a field in VASP, 4 runs (98 to 103 atoms): 3,233 to 5,608 s each on 16 vCPUs (AMD EPYC).", "r²SCAN+rVV10 force constants in VASP, 4 runs (98 to 103 atoms): 1,267 to 2,092 s each on 16 vCPUs (AMD EPYC).", "r²SCAN+rVV10 elastic constants in VASP, 6 runs (98 to 103 atoms): 1,986 to 5,369 s each on 16 vCPUs (AMD EPYC, Intel Xeon).", "HSE06 levels in VASP, 4 runs (98 to 103 atoms): 440 to 731 s each on 16 vCPUs (AMD EPYC, Intel Xeon).", "r²SCAN optical spectrum in VASP, 4 runs (98 to 103 atoms): 1,007 to 1,163 s each on 16 vCPUs (AMD EPYC, Intel Xeon)."]}